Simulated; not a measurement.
{"subject": "Diffusion of one W adatom on Zn(0001)", "series": ["Adatoms on Zn(0001), in which the adatom changes", "W adatoms on metals' close-packed faces, in which the substrate's metal changes"], "substrate": "The cell has Zn₆₄ and one adatom, in 10.38 × 10.38 Å at 60°, and is 22.8 Å high. It was cut from the hcp crystal (a = 2.594 Å in r²SCAN+rVV10, and r²SCAN+rVV10's c/a of 1.881), with close-packed rows along x, and its lowest 32 atoms are held. The clean slab was relaxed in each semilocal method, also from one random shake, which found nothing lower by over 0.02 eV. No other reconstruction was tried, whatever the real face does.", "method": {"r²SCAN+rVV10": "Plane-wave PAW in the DFT code, with a cutoff of 450 eV (the middle of a smooth one), 3 × 3 k-points centred on Γ, Gaussian smearing of 0.15 eV extrapolated to zero, and a dipole correction. Spin is collinear, with a free moment. Each site and saddle is converged to 0.03 eV/Å on DFT's own forces, and each saddle's DFT curvature along its path is negative or nearly zero, unless a doubt says otherwise. Forces had an SCF tolerance of 1e-6 eV an atom, which is looser than the default. Each energy had the default, and the program's search for lower electronic states.", "PBEsol": "Converged in the same way at its own lattice constant (+0.1%), with a cutoff of 420 eV. Its points began at r²SCAN+rVV10's, and it had no search of its own for other sites or paths.", "RPBE": "Converged in the same way at its own lattice constant (+3.2%), with a cutoff of 420 eV. Its points began at r²SCAN+rVV10's, and it had no search of its own for other sites or paths.", "search": "The learned potential PET-MAD-S v1.6.0 and then PET-OMAD-S v1.0.0, corrected to this case's 15 r²SCAN+rVV10 points, proposed the structures. From 6 unlike places it found 2 sites and traced 1 path between sites. Exchange with the surface's atoms isn't covered. Every energy here is DFT's, but which sites a saddle joins, and the stability of each point in other directions, rest on that corrected potential.", "left_out": "The energies have no zero-point or thermal part, and no spin–orbit coupling. The cell is neutral, and the surface has no defects but those named."}, "known_errors": ["Against 87 measured barriers on flat faces, mostly of metals, r²SCAN+rVV10's median error is 26% (0.08 eV), more often too high than too low, which misses our mark of 20%. Between cases that share an adatom or a substrate and differ by over 0.1 eV, it has the right order in 169 of 186 pairs, with a mean error of 47% of the mean difference. The measurements have errors too, and those of different laboratories sometimes differ severalfold. On the 67 that all three have, the median errors are 25% in r²SCAN+rVV10, 26% in PBEsol and 19% in RPBE.", "Against 26 measured adsorption energies of metal atoms, nearly all on metals, r²SCAN+rVV10's median error is 26% (0.53 eV; always guessing the measured median gives 15%), and it binds too strongly in 21. That misses our mark of 10%.", "A harder search from other starts, begun on another potential, was made for 24 random cases of this sort. It changed none of 31 barriers by over 0.03 eV, and 2 more had a value in only one of the searches. Rearranged structures are only met by chance, and it met one over 0.1 eV below the usual search's lowest in 1 of those cases. In one its lowest site was 1.6 eV (20%) higher.", "In 15 random cases on flat metals, two more layers with a finer k-mesh and more vacuum changed barriers by a mean of 0.01 eV (2% of their mean size) and at most 0.03 eV, and adsorption energies by a mean of 0.04 eV (1% or less of their mean size) and at most 0.14 eV. In 1 case the larger cell gave no barrier. In one more the two cells' lowest sites were unlike structures, 2.8 eV apart.", "In 11 random cases on flat metals, a wider cell changed barriers by a mean of 0.01 eV (3% of their mean size) and at most 0.07 eV, and adsorption energies by a mean of 0.04 eV (1% of their mean size) and at most 0.11 eV. In one more the two cells' lowest sites were unlike structures, 1.1 eV apart."], "meanings": "An adsorption energy is from the clean slab and the free atom, and is negative where the atom binds. A barrier for hopping is the highest saddle on the lowest route that was found from the adatom's lowest site to a copy of it, less that site's energy. A structure counts as rearranged, and not as a site, if an atom of the slab has left its place, or if the adatom lies over 2 Å below where it would touch the slab from above (by covalent radii).", "energies_eV": {"barrier for hopping, in the easiest direction": {"r²SCAN+rVV10": 0.867, "PBEsol": 1.09, "RPBE": 1.026}, "adsorption energy": {"r²SCAN+rVV10": -3.088, "PBEsol": -3.925, "RPBE": -3.041}}, "agreement_between_methods": ["The barrier for hopping spans 0.223 eV among these 3 methods, or 22% of their mean size.", "The adsorption energy spans 0.884 eV among these 3 methods, or 26% of their mean size.", "They agree on the sign of each energy that more than one of them gives."], "rates_per_second": {"about": "At 25, 100, 250 and 400 °C, for crossing one copy of that saddle from the site that its barrier counts from, by transition-state theory with no tunnelling or recrossing. Every method takes r²SCAN+rVV10's prefactors, which treat the adatom alone, on a held slab, as a quantum harmonic oscillator. The prefactors haven't been checked against measurements, and an error of 0.1 eV in a barrier changes a rate 49-fold at 25 °C and 5.6-fold at 400 °C.", "hopping, in the easiest direction": {"prefactor": "5.5e12, 5.4e12, 5.4e12, 5.4e12 (from vibrations of 3.1, 3.1 and 4.5 THz at the site, and 2.5 and 3.3 THz across the saddle)", "r²SCAN+rVV10": "1.2e-2, 1.1e1, 2.4e4, 1.7e6", "PBEsol": "2.1e-6, 1.0e-2, 1.7e2, 3.7e4", "RPBE": "2.5e-5, 7.5e-2, 7.0e2, 1.1e5", "fastest_over_slowest": "5.9e3, 1.0e3, 1.4e2, 47"}}, "routes_in_r²SCAN+rVV10": {"barrier for hopping, in the easiest direction": "Routes of this height span the whole plane. On the corrected potential one of them has 1 move, of 2.6 Å, and advances by (-2.6, 0.0) Å."}, "sites_and_saddles_in_r²SCAN+rVV10": {"lowest site": {"nearest_neighbours_A": "1 Zn at 2.37, 6 Zn at 2.71", "height_over_the_clean_slab's_outermost_atom_A": 1.53, "most_displaced_atom_of_the_slab": "Zn, by 0.84 Å", "adatom's_Bader_charge_e": 0.03, "adatom's_Hirshfeld_moment_muB": 1.76, "cell's_moment_muB": 1.92, "change_in_the_work_function_eV": -0.03, "atoms_around_the_adatom_A": "W 0.00 0.00 0.00; Zn 0.00 0.00 -2.37; Zn -2.55 0.00 -0.91; Zn -1.28 -2.21 -0.91; Zn 2.55 0.00 -0.91; Zn 1.27 2.21 -0.91; Zn -1.27 2.21 -0.91; Zn 1.28 -2.21 -0.91"}, "saddle of the hop": {"energy_over_the_lowest_site_eV": 0.867, "place": "a bridge", "nearest_neighbours_A": "2 Zn at 2.58, 2 Zn at 2.64", "height_over_the_clean_slab's_outermost_atom_A": 1.95, "most_displaced_atom_of_the_slab": "Zn, by 0.61 Å", "adatom's_Bader_charge_e": 0.01, "adatom's_Hirshfeld_moment_muB": 3.43, "cell's_moment_muB": 3.46, "change_in_the_work_function_eV": -0.02, "adatom's_rough_share_of_the_motion_along_the_path": 0.6, "atoms_around_the_adatom_A": "W 0.00 0.00 0.00; Zn -1.34 0.02 -2.21; Zn 1.35 0.02 -2.20; Zn 0.00 2.27 -1.34; Zn 0.00 -2.25 -1.38; Zn -2.59 -2.25 -1.93; Zn 2.59 -2.25 -1.93; Zn -2.59 2.27 -1.92; Zn 2.60 2.27 -1.92"}}, "clean_surface": {"work_function_eV": {"r²SCAN+rVV10": 3.97, "PBEsol": 3.94, "RPBE": 3.68}, "top_layer's_d_band_centre_from_the_Fermi_level_eV": {"r²SCAN+rVV10": {"Zn": -7.55}}}, "free_atom": {"moment_muB": {"r²SCAN+rVV10": 6.0, "PBEsol": 6.0, "RPBE": 6.0}, "note": "Each is that method's lowest state, while the real atom has 4 unpaired electrons (by ASE's table)."}, "run_times": ["r²SCAN+rVV10 relaxation of a bulk metal in the DFT code (2 atoms): 10 s on 8 vCPUs (AMD EPYC).", "r²SCAN+rVV10 relaxation of a clean slab (64 atoms): 138 s on 16 vCPUs (AMD EPYC).", "search for sites and paths on the learned potential PET-MAD-S v1.6.0 (65 atoms): 220 s on 8 vCPUs (AMD EPYC).", "r²SCAN+rVV10 single points that steer the search in the DFT code, 5 runs (65 atoms): 141 to 351 s each on 16 vCPUs (AMD EPYC 9755, Intel Xeon).", "search for sites and paths on the learned potential PET-OMAD-S v1.0.0, corrected to the DFT points so far, 3 runs (65 atoms): 74 to 247 s each on 8 vCPUs (AMD EPYC).", "r²SCAN+rVV10 points that settle a minimum, and its search for lower states, in the DFT code (65 atoms): 321 s on 16 vCPUs (AMD EPYC).", "r²SCAN+rVV10 points that settle a saddle, and its search for lower states, in the DFT code (65 atoms): 708 s on 16 vCPUs (Intel Xeon).", "r²SCAN+rVV10 single point of a clean slab, with the search for lower states, in the DFT code (64 atoms): 156 s on 16 vCPUs (AMD EPYC).", "r²SCAN+rVV10 states of a free atom in the DFT code (1 atoms): 31 s on 8 vCPUs (AMD EPYC).", "r²SCAN+rVV10 single points for the adatom's vibrations in the DFT code, 2 runs (65 atoms): 510 to 650 s each on 16 vCPUs (AMD EPYC 9755).", "PBEsol relaxation of a bulk metal in the DFT code (2 atoms): 8 s on 8 vCPUs (AMD EPYC).", "PBEsol relaxation of a clean slab, 2 runs (64 atoms): 14 to 156 s each on 16 vCPUs (AMD EPYC).", "PBEsol single point of a clean slab, with the search for lower states, in the DFT code (64 atoms): 84 s on 16 vCPUs (AMD EPYC).", "PBEsol states of a free atom in the DFT code (1 atoms): 13 s on 8 vCPUs (AMD EPYC).", "PBEsol points that settle a minimum, and its search for lower states, in the DFT code (65 atoms): 381 s on 16 vCPUs (Intel Xeon).", "PBEsol points that settle a saddle, and its search for lower states, in the DFT code (65 atoms): 186 s on 16 vCPUs (AMD EPYC).", "RPBE relaxation of a bulk metal in the DFT code (2 atoms): 8 s on 8 vCPUs (AMD EPYC).", "RPBE relaxation of a clean slab, 2 runs (64 atoms): 20 to 102 s each on 16 vCPUs (AMD EPYC, Intel Xeon).", "RPBE single point of a clean slab, with the search for lower states, in the DFT code (64 atoms): 134 s on 16 vCPUs (Intel Xeon).", "RPBE states of a free atom in the DFT code (1 atoms): 13 s on 8 vCPUs (AMD EPYC).", "RPBE points that settle a minimum, and its search for lower states, in the DFT code (65 atoms): 209 s on 16 vCPUs (AMD EPYC).", "RPBE points that settle a saddle, and its search for lower states, in the DFT code (65 atoms): 397 s on 16 vCPUs (Intel Xeon)."]}